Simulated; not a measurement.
{"formula": "Cs2Ce2PuS6", "space_group": "C2/m", "property": "orbital make-up of the electronic states", "method": {"name": "r²SCAN+rVV10, with Löwdin's projections of the states", "program": "our DFT code", "known_error": "In our tests on 61 crystals, our DFT code and VASP agreed within 0.05 eV on a centre and 1 point on a share nine times in ten, but another choice of orbitals often changes a share by 10 to 60% of itself, and typically moves a centre by 0.1 eV, or by 0.3 for an early metal's d and 0.7 for a metal's p."}, "notes": ["Our DFT code projects the states on free atoms' orbitals, made orthogonal by Löwdin's method, and our own script averages over energy, so counts and shares are approximate.", "A shell's centre is the mean energy of the middle 80% of its filled states, over all its element's atoms, and its marks are the means around their 10% and 90% points. Its count includes its share of the bonds, so a formally empty shell has one too.", "Energies are from the Fermi level, and states are counted down to −12 eV, or −17 for Cs 5p, Ce 5d, Pu 6d and S 3p. A shell may have gaps between its marks, so its centre is a mean and needn't be a level. Weight in a distant band can pull a mark far out, and the centre too.", "In reality the 5f states of Pu are much changed by spin–orbit coupling and by correlation, which are left out, so their figures are only a rough guide.", "Densities of states are of both spins, and are converged to about 5%, except beside narrow peaks and in dips. Those at the Fermi level are averaged over about 0.1 eV, so beside a steep edge they take in its tail.", "The empty d shell of Cs isn't projected on, though those of Ca, Sr and Ba are. So the other atoms' figures take in part of that weight, and can read up to about a fifth higher than they would beside one of those three.", "Most metals' empty p shells aren't projected on, so their neighbours' counts and shares take in part of that weight.", "The d shells of Ce and Pu are wide enough to take in part of the neighbours' states, so their weight in the filled states and at the Fermi level can be too high.", "These states are calculated without spin–orbit coupling, which would split Ce 4f and Cs 5p.", "The remaining notes are on the crystal's structure and ground state.", "r²SCAN leaves the 4f electron of trivalent Ce at the Fermi level, which can make an insulator a metal. A partly filled 4f shell has several states in r²SCAN, and a calculation can end in one that is up to 0.1 eV per atom above the lowest.", "A partly filled 5f shell has several states in r²SCAN, and a calculation can end in one that is up to 0.1 eV per atom above the lowest, with another gap and another ranking of the magnetic orders.", "r²SCAN+rVV10 can give a metal moments that are too large, or that the real one lacks, and can choose the wrong order."], "caution": "The crystal's structure or ground state is in some doubt; see the notes after the results.", "values": {"filled_shells": {"Cs 5p": {"electrons_per_atom": 6.0, "centre_eV": -8.85, "lower_mark_eV": -9.2, "upper_mark_eV": -8.6}, "Ce 5d": {"electrons_per_atom": 1.9, "centre_eV": null, "lower_mark_eV": null, "upper_mark_eV": -2.2}, "Ce 4f": {"electrons_per_atom": 1.1, "centre_eV": -0.78, "lower_mark_eV": -2.3, "upper_mark_eV": 0.0}, "Pu 6d": {"electrons_per_atom": 2.0, "centre_eV": null, "lower_mark_eV": null, "upper_mark_eV": -2.2}, "Pu 5f": {"electrons_per_atom": 5.2, "centre_eV": -0.77, "lower_mark_eV": -2.2, "upper_mark_eV": -0.1}, "S 3p": {"electrons_per_atom": 4.7, "centre_eV": -2.49, "lower_mark_eV": -3.4, "upper_mark_eV": -1.7}}, "states_at_the_fermi_level_per_eV_per_atom": 1.14, "mean_states_per_eV_per_atom_in_ranges_from_the_fermi_level": {"−1.5 to 0 eV": 0.37, "−0.3 to 0 eV": 0.85, "0 to 0.3 eV": 0.29, "0 to 1.5 eV": 1.53}, "shares_at_the_fermi_level_percent": {"Ce 4f": 78, "Pu 5f": 21, "S 3p": 1}, "states_at_the_fermi_level_per_eV_per_atom_of_its_element": {"Ce 5d": 0.008, "Ce 4f": 4.9, "Pu 6d": 0.01, "Pu 5f": 2.57, "S 3p": 0.011}}, "structure": {"cell": {"a": 7.16, "b": 12.441, "c": 8.462, "beta": 106.45}, "sites": [["Cs", "4g", 0, 0.1667, 0], ["Ce", "4h", 0, 0.3339, 0.5], ["Pu", "2c", 0, 0, 0.5], ["S", "4i", 0.2707, 0, 0.3212], ["S", "8j", 0.2244, 0.1674, 0.6788]], "relaxed_in": "r²SCAN+rVV10", "starting_structure": "a calculated one from the Alexandria database"}, "ground_state": {"method": "r²SCAN+rVV10", "program": "our DFT code", "energy_above_hull_meV_per_atom": 12, "magnetic_order": "ferromagnetic", "kind_of_order_is_decided_in_this_method": false}, "notes_on_the_results": {"notes": ["Part of Ce 5d lies far down, among the s bands, which pull its lower mark down to −12.2 eV, and can pull its centre too, which comes out at −3.90 eV, so neither is given as a value.", "Part of Pu 6d lies far down, among the s bands, which pull its lower mark down to −12.3 eV, and can pull its centre too, which comes out at −4.69 eV, so neither is given as a value.", "Within 1.5 eV of the Fermi level the density of states, per eV and atom and averaged over about 0.1 eV, is highest (5.45) at +1.30 eV. It stays above half of that from +1.18 to +1.43 eV. Unaveraged, it is under 0.002, as in a gap or a very light band, from about +0.07 to +0.57 eV.", "The remaining notes are on the crystal's structure and ground state.", "The ground state's moments on plutonium are the spins alone, without the orbital moments that spin–orbit coupling brings. The real moments on plutonium, and their order, may be quite different, or they may vanish.", "The magnetic order is undecided, since the lowest states are too close to rank with confidence.", "The ground state's Fermi level lies less than 0.1 eV below a gap of about 0.6 eV, with 1 hole between them for every 11 atoms. r²SCAN puts the filled 5f levels of plutonium too high and the empty ones too low, which can close a gap, and then makes its magnetic order unreliable."]}, "run_times": {"this_property": ["Our DFT code, r²SCAN+rVV10 single point with density of states (11 atoms, 180 k-points, 968-point k-mesh for the density of states, spin-polarised): 5.2 min on 16 vCPUs (Intel Xeon)."]}}